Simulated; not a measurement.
{"material": "amorphous Si₆₂N₃₈ at 2.821 g/cm³", "nominal_atomic_percent": {"N": 38.0, "Si": 62.0}, "how_its_cells_were_made": "Learned potentials (NEPs) cooled 6 melts of about 100 atoms (starting temperature 3100 to 3500 K) at 5.4 to 25 K/ps, at the stated density. Of several coolings of each, the amorphous one of lowest energy was annealed by the learned potential PET-MAD. The amorphous ones were 6 from NEP89. VASP, in r²SCAN+rVV10 without spin, then relaxed each glass's atoms at 0 K. Springs hindered gas molecules from forming while it was hot. The density is an input. So fast a quench leaves far more dangling bonds than a real film has, and the composition may really crystallise or unmix.", "cells": 6, "density": {"method": "It's an input.", "g_per_cm3": 2.82}, "pressure": {"method": "The static pressure at that density, in r²SCAN+rVV10 by our DFT code.", "known_error": "It was within 1.5 GPa of VASP's in 19 films. It depends on the quench, and isn't a prediction of a deposited film's stress.", "gpa": 1.7}, "thermal_conductivity": {"method": "Calculated by the harmonic theory of Allen and Feldman, in r²SCAN+rVV10 without spin, by our plane-wave PAW DFT code. That relaxed each cell's atoms again at its volume, to 0.003 eV/Å, and found its force constants by perturbation theory, at 500 eV and the k-point (¼, ¼, ¼). They were interpolated to 4×4×4 wavevectors, with the long-ranged forces of the Born charges. Those forces are left out in cells 1, 2 and 4, where the filled and empty levels at that k-point, which may be a defect's, lie within 0.5 eV, and the levels there are smeared by 0.05 eV. A mode's diffusivity sums its couplings to the others by the heat flux, and we gave that sum's delta function a Gaussian's standard deviation of 1.4 to 1.5 meV, which is four spacings of the lower half of the modes. The modes have Bose–Einstein statistics, and the structure is frozen at every temperature. Anharmonicity, the long free paths of sound waves, any electrons' heat and a film's interfaces are left out.", "known_error": "It failed its check, and can read far too low. For 17 films of silicon nitride, silicon and carbon at room temperature, it gave a median 0.7 of the measured value, and 0.4 to 1.0 for eight in ten. It told them apart no better than one constant does. Hydrogenated silicon came out at a third of the measured value, and a bulk diamond-like carbon at under a tenth. Three carbon films read 0.8 to 1.5 at room temperature, and 0.4 to 0.9 at 100 K.", "numerical_tests": "In tests on ten networks' cells, more k-points moved the value at 300 K by 1% or less, and the Born charges' forces by up to 3%. Twice the atoms raised silicon's by 11%. VASP's force constants, with our own sum, agreed within about 1% in one cell.", "cautions": ["Some of these results are doubtful; see the notes after them."], "at_300_k_w_per_m_k": 1.0, "its_standard_error_over_the_cells": 0.01, "by_cell_at_300_k_w_per_m_k": {"1": 0.978, "2": 1.03, "3": 0.978, "4": 1.05, "5": 1.0, "6": 0.985}, "thermal_diffusivity_at_300_k_mm2_per_s": 0.506, "by_temperature_w_per_m_k": {"100 K": 0.453, "150 K": 0.678, "200 K": 0.83, "250 K": 0.933, "300 K": 1.0, "400 K": 1.09, "500 K": 1.14, "600 K": 1.17}, "notes_on_the_results": {"cautions": ["In cells 2, 3, 4, 5 and 6, halving or doubling the Gaussian changes the value at 100 K by 15 to 20%."]}}, "minimum_thermal_conductivity": {"method": "Cahill and Pohl's formula, for comparison, with the speeds of sound from Voigt's averages of VASP's r²SCAN+rVV10 elastic constants. For those a learned potential proposed how the ions follow a strain.", "known_error": "For 17 films, the value at 300 K was a median 0.75 of the measured one, and 0.55 to 1.5 for eight in ten. It told them apart no better than one constant does.", "longitudinal_and_transverse_speeds_km_per_s": [9.02, 5.22], "at_300_k_w_per_m_k": 1.4, "at_high_temperature_w_per_m_k": 1.9}, "thermodynamics": {"method": "Our harmonic sums over the same r²SCAN+rVV10 modes of our DFT code, at constant volume.", "known_error": "They weren't checked against measurements. They leave out anharmonicity, expansion, the glass transition and the configurational entropy.", "heat_capacity_j_per_g_k": {"100 K": 0.207, "150 K": 0.366, "200 K": 0.503, "250 K": 0.615, "300 K": 0.704, "400 K": 0.828, "500 K": 0.906, "600 K": 0.956}, "vibrational_entropy_at_300_k_j_per_k_and_mole_of_atoms": 13.3, "zero_point_energy_mev_per_atom": 92.1}, "vibrations": {"method": "Our sums over the same harmonic r²SCAN+rVV10 modes and Allen–Feldman diffusivities of our DFT code, with the cells pooled. A participation ratio is 1 where all atoms share a mode's energy equally.", "known_error": "They weren't checked against measurements. In four cells of various glasses, VASP's wavenumbers agreed within about 5 cm⁻¹ (root mean square). So small a cell describes the lowest band poorly, and overstates a localised mode's participation ratio.", "columns": ["per cent of the modes", "their mean diffusivity in mm²/s", "per cent of the conductivity at 300 K", "their mean participation ratio at Γ", "per cent of the infrared intensity at Γ, by the Born charges of cells 3, 5 and 6"], "by_wavenumber_per_cm": {"0 to 100": [1.7, 2.088, 10.6, 0.1, 0.4], "100 to 200": [12.1, 0.743, 26.5, 0.39, 0.7], "200 to 300": [14.0, 0.661, 25.3, 0.5, 1.1], "300 to 400": [15.5, 0.519, 19.8, 0.49, 2.8], "400 to 500": [14.8, 0.319, 10.1, 0.42, 5.7], "500 to 600": [10.2, 0.222, 4.1, 0.31, 5.8], "600 to 700": [7.0, 0.171, 1.8, 0.26, 5.3], "700 to 800": [4.9, 0.055, 0.3, 0.09, 15.6], "800 to 900": [9.1, 0.1, 0.8, 0.15, 30.7], "900 to 1000": [7.7, 0.117, 0.6, 0.15, 23.2], "1000 to 1100": [2.8, 0.077, 0.1, 0.09, 7.8], "1100 to 1200": [0.2, 0.009, 0.0, 0.02, 0.8]}}, "dielectric_response": {"method": "Perturbation theory in r²SCAN+rVV10 by our DFT code, on a shifted 2×2×2 mesh, with the ions' part from the harmonic modes at Γ. One soft mode can dominate that part in a cell, so these are medians over cells 3, 5 and 6.", "known_error": "These weren't checked against measurements, and defect levels in a quenched cell's gap can inflate them. In 16 cells the electronic constant was a median 7% above that of a method in VASP, and the static one 11%.", "electronic_dielectric_constant": 9.71, "static_dielectric_constant": 14.8, "mean_born_charges_e": {"N": -3.14, "Si": 1.93}}, "run_times": ["r²SCAN+rVV10 relaxation, perturbation theory and Allen–Feldman sums in our DFT code, 3 runs (100 atoms): 511 to 534 s each on 16 vCPUs (AMD EPYC).", "r²SCAN+rVV10 relaxation, perturbation theory with a field and Allen–Feldman sums in our DFT code, 3 runs (100 atoms): 639 to 688 s each on 16 vCPUs (AMD EPYC)."]}